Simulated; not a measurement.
{"series": "Binding of C₂O₄²⁻, to give Ce(III) with n × oxalate, at a net charge of +3 − 2n", "what_changes": "the number of ligands, n", "about": "These values are gathered from the members' own records, and the series may have further members that aren't given here. A pair of members is compared in the methods that have both. The methods disagree on it if two put it in opposite orders, each by more than any stated margin, and it's otherwise too close to tell if one is within that margin. Signs are counted likewise. A percentage is null where the mean size is within the margin. Agreement between methods doesn't show that they're right.", "quantities": [{"quantity": "log₁₀ K of binding, with 12 outer waters", "methods_and_checks": ["Single points in def2-TZVPD and SMD water, with any CCSD(T) in a local approximation (DLPNO) and near its basis limit, on B3LYP-D4's structures and vibrations of the lowest forms that a learned potential proposed, at 25 °C. Any CCSD(T) has ωB97M-V's outer waters. All methods share their arrangements, which scatter by about 6 kJ/mol a solute, so small differences between members may be chance. Against 553 binding constants that were measured, or follow from measured constants, ωB97M-V's values with 12 outer waters were 2.5 powers of ten off on average (50% of their mean size), with a mean error of +1.8. The other methods' average misses were: PBE0-D3(BJ) 3.3, r²SCAN-D4 2.9, CCSD(T) 2.5 (on 131). Between like-charged cases that differ only in the ion or the ligand, the 2741 changes were off by 67% of their measured mean size, and 92% of the 1754 of a power of ten or more had the right sign. Within one oxidation state, the 2708 changes were off by 67% of their measured mean size, and 92% of the 1736 of a power of ten or more had the right sign. The check of ωB97M-V, whose marks were 2 powers of ten, 50% and 85%, was missed."], "members": [{"member": "n = 1", "note": "[Ce(H₂O)₈]³⁺ + C₂O₄²⁻ ⇌ [Ce(C₂O₄)(H₂O)₇]⁺ + H₂O.", "ωB97M-V": 7.9, "PBE0-D3(BJ)": 6.9, "r²SCAN-D4": 8.3}, {"member": "n = 2", "note": "[Ce(C₂O₄)(H₂O)₇]⁺ + C₂O₄²⁻ ⇌ [Ce(C₂O₄)₂(H₂O)₄]⁻ + 3 H₂O.", "ωB97M-V": 3.7, "PBE0-D3(BJ)": 5.6, "r²SCAN-D4": 3.7}, {"member": "n = 3", "note": "[Ce(C₂O₄)₂(H₂O)₄]⁻ + C₂O₄²⁻ ⇌ [Ce(C₂O₄)₃(H₂O)₂]³⁻ + 2 H₂O.", "ωB97M-V": 4.0, "PBE0-D3(BJ)": 4.8, "r²SCAN-D4": 4.2}], "agreement": {"margin": 0.5, "all methods": {"on_each_member's_sign": {"agree": 3, "disagree": 0}, "on_each_pair's_order": {"agree": 2, "disagree": 0, "too_close_to_tell": 1}}, "PBE0-D3(BJ) against ωB97M-V": {"on_each_member's_sign": {"agree": 3, "disagree": 0}, "on_each_pair's_order": {"agree": 2, "disagree": 0, "too_close_to_tell": 1}, "mean_difference": 0.567, "mean_absolute_difference_as_percent_of_the_mean_size": 23.7, "mean_absolute_difference_in_changes_between_members_as_percent_of_their_mean_size": 69.0}, "r²SCAN-D4 against ωB97M-V": {"on_each_member's_sign": {"agree": 3, "disagree": 0}, "on_each_pair's_order": {"agree": 2, "disagree": 0, "too_close_to_tell": 1}, "mean_difference": 0.2, "mean_absolute_difference_as_percent_of_the_mean_size": 3.8, "mean_absolute_difference_in_changes_between_members_as_percent_of_their_mean_size": 9.5}}}, {"quantity": "log₁₀ K of binding, with no outer waters", "methods_and_checks": ["Single points in def2-TZVPD and SMD water, with any CCSD(T) in a local approximation (DLPNO) and near its basis limit, on B3LYP-D4's structures and vibrations of the lowest forms that a learned potential proposed, at 25 °C. Each species' form was chosen by ωB97M-V, allowing for outer waters, and so needn't be its lowest without them, or in another method. Against 553 binding constants that were measured, or follow from measured constants, ωB97M-V's values with no outer waters were 9.3 powers of ten off on average (185% of their mean size), with a mean error of +9.3. The other methods' average misses were: PBE0-D3(BJ) 10.0, r²SCAN-D4 10.1, LC-ωPBE-D3(BJ) 10.4, CCSD(T) 9.1 (on 188). Between like-charged cases that differ only in the ion or the ligand, the 2741 changes were off by 121% of their measured mean size, and 93% of the 1754 of a power of ten or more had the right sign. Within one oxidation state, the 2708 changes were off by 120% of their measured mean size, and 93% of the 1736 of a power of ten or more had the right sign. The check of ωB97M-V, whose marks were 2 powers of ten, 50% and 85%, was missed."], "members": [{"member": "n = 1", "note": "[Ce(H₂O)₈]³⁺ + C₂O₄²⁻ ⇌ [Ce(C₂O₄)(H₂O)₇]⁺ + H₂O.", "ωB97M-V": 14.2, "PBE0-D3(BJ)": 13.0, "r²SCAN-D4": 15.1, "LC-ωPBE-D3(BJ)": 13.0}, {"member": "n = 2", "note": "[Ce(C₂O₄)(H₂O)₇]⁺ + C₂O₄²⁻ ⇌ [Ce(C₂O₄)₂(H₂O)₄]⁻ + 3 H₂O.", "ωB97M-V": 10.5, "PBE0-D3(BJ)": 11.3, "r²SCAN-D4": 10.1, "LC-ωPBE-D3(BJ)": 11.7}, {"member": "n = 3", "note": "[Ce(C₂O₄)₂(H₂O)₄]⁻ + C₂O₄²⁻ ⇌ [Ce(C₂O₄)₃(H₂O)₂]³⁻ + 2 H₂O.", "ωB97M-V": 8.3, "PBE0-D3(BJ)": 7.7, "r²SCAN-D4": 7.9, "LC-ωPBE-D3(BJ)": 8.2}], "agreement": {"margin": 0.5, "all methods": {"on_each_member's_sign": {"agree": 3, "disagree": 0}, "on_each_pair's_order": {"agree": 3, "disagree": 0}}, "PBE0-D3(BJ) against ωB97M-V": {"on_each_member's_sign": {"agree": 3, "disagree": 0}, "on_each_pair's_order": {"agree": 3, "disagree": 0}, "mean_difference": -0.333, "mean_absolute_difference_as_percent_of_the_mean_size": 7.9, "mean_absolute_difference_in_changes_between_members_as_percent_of_their_mean_size": 33.9}, "r²SCAN-D4 against ωB97M-V": {"on_each_member's_sign": {"agree": 3, "disagree": 0}, "on_each_pair's_order": {"agree": 3, "disagree": 0}, "mean_difference": 0.0333, "mean_absolute_difference_as_percent_of_the_mean_size": 5.2, "mean_absolute_difference_in_changes_between_members_as_percent_of_their_mean_size": 22.0}, "LC-ωPBE-D3(BJ) against ωB97M-V": {"on_each_member's_sign": {"agree": 3, "disagree": 0}, "on_each_pair's_order": {"agree": 3, "disagree": 0}, "mean_difference": -0.0333, "mean_absolute_difference_as_percent_of_the_mean_size": 7.6, "mean_absolute_difference_in_changes_between_members_as_percent_of_their_mean_size": 40.7}}}, {"quantity": "the product's shortest bond from the centre to that ligand, in Å", "methods_and_checks": ["B3LYP-D4 in C-PCM water, with no outer waters. Each species' form was chosen by ωB97M-V, allowing for outer waters, and so needn't be its lowest without them, or in another method."], "members": [{"member": "n = 1", "note": "In [Ce(C₂O₄)(H₂O)₇]⁺.", "B3LYP-D4": 2.449}, {"member": "n = 2", "note": "In [Ce(C₂O₄)₂(H₂O)₄]⁻.", "B3LYP-D4": 2.441}, {"member": "n = 3", "note": "In [Ce(C₂O₄)₃(H₂O)₂]³⁻.", "B3LYP-D4": 2.475}]}]}